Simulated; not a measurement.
{"formula": "EuCoP2O7", "space_group": "P-1", "property": "magnetic ordering temperature, exchange couplings and magnons", "method": {"name": "r²SCAN+U (U = 2.3 eV on Co and 5.4 eV on Eu) linear response, with a classical Monte Carlo", "program": "The DFT code and UppASD 6.0.2", "known_error": "It gave 0.5 to 2.9 times the measured one, and came within a quarter for none."}, "notes": ["These values belong to the calculated collinear order, which may well not be the real one, and another order would have others.", "The spins are turned slightly, with all the electrons free to relax, and the energy is mapped on E = −Σ J e·e over pairs of unit vectors, so a positive J favours parallel spins.", "The model leaves out anisotropy, which can hold a collinear order against a small gain.", "The Curie–Weiss temperature is much rougher than an ordering temperature, and can have the wrong sign where couplings compete.", "A coupling's neighbours are the number of such pairs that an atom of its first site has, on average.", "With a U the couplings and magnons may still be too strong. Classical spins order too low, which can hide that in the temperature.", "The remaining notes are on the crystal's structure and ground state.", "r²SCAN can make the volume of a compound of divalent Eu 5% too small.", "r²SCAN puts europium's filled 4f states too high, so the real gap may be much wider than r²SCAN's.", "r²SCAN+U can choose the wrong magnetic order, or give one to a crystal that really has none."], "caution": "Some of these results are doubtful; see the notes after them.", "values": {"curie_temperature_K": null, "mean_field_temperature_K": null, "curie_weiss_temperature_K": -5.4, "model_keeps_the_order": false, "magnon_bandwidth_meV": null, "mean_spins_with_what_they_induce_μB": {"Eu": 7.0, "Co": 3.0}, "chief_couplings": [{"pair": "Co–Co", "distance_Å": 3.18, "neighbours": 1, "spins": "parallel", "J_meV": 2.0}, {"pair": "Co–Co", "distance_Å": 5.36, "neighbours": 2, "spins": "parallel", "J_meV": -1.22}, {"pair": "Co–Co", "distance_Å": 5.62, "neighbours": 1, "spins": "parallel", "J_meV": -0.27}, {"pair": "Eu–Co", "distance_Å": 3.64, "neighbours": 1, "spins": "opposed", "J_meV": -0.37}, {"pair": "Eu–Co", "distance_Å": 3.68, "neighbours": 1, "spins": "opposed", "J_meV": -1.5}, {"pair": "Eu–Co", "distance_Å": 3.82, "neighbours": 1, "spins": "opposed", "J_meV": -0.11}, {"pair": "Eu–Eu", "distance_Å": 3.99, "neighbours": 1, "spins": "parallel", "J_meV": 0.29}, {"pair": "Eu–Eu", "distance_Å": 4.13, "neighbours": 1, "spins": "parallel", "J_meV": 0.03}]}, "structure": {"cell": {"a": 5.357, "b": 6.91, "c": 7.231, "alpha": 102.09, "beta": 91.19, "gamma": 96.9}, "sites": [["Eu", "2i", 0.2035, 0.2733, 0.4358], ["Co", "2i", 0.1835, 0.1357, 0.8952], ["P", "2i", 0.2923, 0.6737, 0.8951], ["P", "2i", 0.3128, 0.7724, 0.3054], ["O", "2i", 0.0983, 0.8226, 0.8903], ["O", "2i", 0.0987, 0.902, 0.3157], ["O", "2i", 0.2188, 0.4747, 0.7655], ["O", "2i", 0.2796, 0.6235, 0.1026], ["O", "2i", 0.2888, 0.6431, 0.4511], ["O", "2i", 0.4283, 0.1074, 0.6806], ["O", "2i", 0.4402, 0.2285, 0.1213]], "relaxed_in": "r²SCAN+U (U = 2.3 eV on Co)", "starting_structure": "a guess, made by putting other elements into another crystal's structure, and relaxing or resizing it with learned potentials"}, "ground_state": {"method": "r²SCAN+U", "program": "dft", "energy_above_hull_meV_per_atom": 15, "magnetic_order": "ferrimagnetic", "kind_of_order_is_decided_in_this_method": false}, "notes_on_the_results": {"notes": ["Europium's couplings are weak, so they can be sensitive to the PAW data, to the U, and to the orbitals on which that acts, which here are orthogonalised pseudo-atomic ones.", "In this calculation it is an insulator.", "All of one atom's couplings add up to: Eu +2.80, Co +1.13 meV. In such a sum each counts as positive where it favours this order. The model fades them out between 7 and 14 Å, and each sum is of the faded ones, though the chief couplings are given whole. In the model, parallel spins lie 2.3 meV per spin above this order, with the structure held.", "Cooled in UppASD, the model ends in another collinear order, 1.2 meV per spin below this order. That gain is 54.0% of the cooled state's energy. In that state the Co–Co pairs at 5.36 Å that are parallel in this order have a mean cosine of −1.00, and the Co–Co pairs at 5.62 Å that are parallel in this order have a mean cosine of −1.00.", "In a classical Monte Carlo (UppASD) the cooled state orders at 9.4 K, against 20 K in mean field. Since that state isn't the collinear order that was calculated, neither of its temperatures is given as a value. Couplings from small turns may not hold so far from the calculated order, so they suggest only that turning some spins would lower it. In a ferrimagnet the Curie–Weiss temperature describes only the susceptibility far above the transition, and says little about the transition itself.", "The response is on a k-mesh of 84 points, with a smearing of 0.05 eV.", "With the same couplings, quantum spins that all had one S would have mean-field and Curie–Weiss temperatures (S + 1)/S times as large as these classical ones. But the model's moments differ in size, and if the real spins do too, no such factor holds.", "The remaining notes are on the crystal's structure and ground state.", "The lowest calculated mixture of competing phases rests on the fitted energy of Co, with which that metal's compounds are usually off by 0.1 eV for each of its atoms, and seldom by over 0.3. Alloys and other metal-rich compounds of Co are left out in r²SCAN+U, and one of them might lower the mixture.", "Going by its formulas, the lowest mixture of competing phases holds more trivalent Eu than the crystal does. r²SCAN binds that ion too weakly, and so puts the crystal too low against that mixture.", "The magnetic order is undecided, since the lowest states are too close to rank with confidence."]}, "run_times": {"this_property": ["r²SCAN+U single point (22 atoms, 60 k-points, spin-polarised, light settings): 9 s on 16 vCPUs (AMD EPYC).", "r²SCAN+U single point with exchange couplings (22 atoms, 84 k-points, spin-polarised): 17 min on 8 vCPUs (Intel Xeon).", "UppASD, classical Heisenberg Monte Carlo temperature scan with the model's ground state (4 spins and 346 couplings per cell, supercells of some thousands of spins): 2.9 min on 2 vCPUs (Intel Xeon).", "Together these used 2.4 vCPU-hours."]}}